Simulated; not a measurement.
{"formula": "Sc5As2Te2", "space_group": "Cmce", "property": "magnetic ground state among collinear orders", "method": {"name": "r²SCAN", "program": "dft", "known_error": "On metals with no moment on V to Ni or in an f shell in our tests, it told rightly whether a magnet has a net moment or is an antiferromagnet in 4 of 7, gave moments to 7 of 18 that have no magnetic order, and made weak magnets' moments several times too large. Its competing phases and elements may have used any of our builds. Put on one zero, their energies agreed within 0.13 meV per atom in nine of ten, but about one magnetic run in fifty ended in another state."}, "notes": ["The moments are spins alone, and a site's is that within a sphere whose radius is about 0.4 of its atom's shortest bond.", "A label such as Sc1 counts that element's sites, in the structure's order.", "The values with spin–orbit coupling rest on a further run, with no atom moved and the spins started along c. All the others leave it out.", "r²SCAN can give a metal moments that are too large, or that the real one lacks, and can choose the wrong order."], "caution": "Some of these results are doubtful; see the notes after them.", "structure": {"cell": {"a": 14.219, "b": 7.445, "c": 7.446}, "sites": [["Sc", "4a", 0, 0, 0], ["Sc", "16g", 0.1218, 0.151, 0.3455], ["As", "8f", 0, 0.1498, 0.6468], ["Te", "8d", 0.2033, 0, 0]], "relaxed_in": "r²SCAN", "starting_structure": "a calculated one from the Alexandria database"}, "values": {"magnetic_order": "antiferromagnetic", "kind_of_order_is_decided_in_this_method": true, "net_moment_μB_per_formula_unit": 0.0, "site_moments_μB": {"Sc1": [0.48, -0.48], "Sc2": [0.2, -0.2]}, "with_spin_orbit": {"sizes_of_spin_moments_μB": {"Sc": {"from": 0.21, "to": 0.48}}}, "without_it_on_the_same_k_points": {"sizes_of_spin_moments_μB": {"Sc": {"from": 0.21, "to": 0.48}}}, "list_of_orders": [{"order": "the ground state's order (spins opposed in all of the Sc2–Sc2 pairs at 3.88 Å, all at 4.53 Å, none of the Sc1–Sc1 pairs at 5.27 Å, none of the Sc1–Sc2 pairs at 5.28 Å, all at 5.58 Å, all of the Sc2–Sc2 pairs at 5.65 Å and none at 5.69 Å)", "energy_meV_per_magnetic_atom": -43}, {"order": "spins opposed in all of the Sc2–Sc2 pairs at 3.88 Å, half of the Sc1–Sc1 pairs at 5.27 Å, none of the Sc1–Sc2 pairs at 5.28 Å and all at 5.58 Å (0.2 μB on only 3/5 of the Sc)", "energy_meV_per_magnetic_atom": -4.3}, {"order": "parallel spins (0.3 μB on only 1/5 of the Sc)", "energy_meV_per_magnetic_atom": 0}]}, "ground_state": {"method": "r²SCAN", "program": "dft", "energy_above_hull_meV_per_atom": 109}, "notes_on_the_results": {"notes": ["By their coarse meshes of k-points, the list's energies can be several meV off.", "Spins are parallel out to 7.45 Å, and opposed in all of the Sc1–Sc1 pairs at 8.03 Å and in none at 10.53 Å. That leaves out the Sc atoms with smaller moments. The spins form alternating (100) layers, 7.1 Å apart. The pairs that Te bridges at over 140° are Sc–Te–Sc at 5.61 Å (147°) and 5.68 Å (142°), all opposed.", "This is the lowest state found from eight collinear starts. The list's distances and energies, per magnetic atom, are from rougher runs with fewer k-points, on the structure relaxed from parallel spins. With the two compared states relaxed and with the full k-points, this state lies 42 meV per magnetic atom below parallel spins. The list leaves out further states, from +4.6 up. The atoms that count as magnetic here are 1/5 of the Sc."]}}